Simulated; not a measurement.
{"formula": "Sr3B6O11F2", "space_group": "P2_1", "property": "point defect", "of": {"defect": "F vacancy", "site": ["F", "2a", 0.3357, 0.4404, 0.9021]}, "method": {"name": "r²SCAN supercell at one k-point, searched from several starting structures in PBEsol, corrected for its size, and set against HSE06's band edges", "program": "VASP 6.6.1, with our DFT code for the band edges and the permittivity, and pydefect 0.10.1 for the correction", "known_error": "Seven anion vacancies' levels were 0.6 eV from measured ones on average; formation energies were 0.5 eV off for Schottky and Frenkel pairs, nearly all in halides, and a like calculation of neutral oxygen vacancies was 0.8 eV off."}, "notes": ["Charges from +1 to −3 were calculated, in a supercell of 88 atoms whose images lie 10.2 Å apart. There, at one mean-value k-point, away from Γ, VASP relaxed twelve defect structures with PBEsol, and then, with r²SCAN, the best at each charge that the defect held. A relaxation stops, often at its first step in the second functional, once it is predicted to gain under 4 meV more in the first or 8 meV in the second, and that gain is counted. One that runs out of steps may have up to 50 meV left. The size correction (after Kumagai and Oba) uses a static permittivity of 7.3 to 8.6 by axis. Of two sites it is on the one that is lowest at a charge of +1, by 0.15 eV in PBEsol. Its other charges were started only there, and on another site its levels may differ.", "The remaining notes are on the crystal's structure and ground state.", "The gap in r²SCAN is typically 20 to 30% too narrow, by our tests."], "caution": "Some of these results are doubtful; see the notes after them.", "structure": {"cell": {"a": 6.386, "b": 8.251, "c": 9.391, "beta": 101.55}, "sites": [["Sr", "2a", 0.0192, 0, 0.2369], ["Sr", "2a", 0.4354, 0.6391, 0.4683], ["Sr", "2a", 0.4536, 0.1555, 0.9474], ["B", "2a", 0.0094, 0.3154, 0.4439], ["B", "2a", 0.0698, 0.6382, 0.1436], ["B", "2a", 0.1044, 0.8607, 0.9369], ["B", "2a", 0.1078, 0.0988, 0.6272], ["B", "2a", 0.27, 0.3782, 0.2101], ["B", "2a", 0.3289, 0.8543, 0.7334], ["O", "2a", 0.0135, 0.1935, 0.7277], ["O", "2a", 0.0518, 0.4772, 0.4487], ["O", "2a", 0.0779, 0.0367, 0.9571], ["O", "2a", 0.0881, 0.292, 0.1628], ["O", "2a", 0.136, 0.7843, 0.079], ["O", "2a", 0.1622, 0.2111, 0.5148], ["O", "2a", 0.1809, 0.7518, 0.6281], ["O", "2a", 0.2726, 0.5435, 0.2003], ["O", "2a", 0.2959, 0.8265, 0.8785], ["O", "2a", 0.3075, 0.0237, 0.692], ["O", "2a", 0.4518, 0.295, 0.2727], ["F", "2a", 0.3357, 0.4404, 0.9021], ["F", "2a", 0.3722, 0.9209, 0.3884]], "relaxed_in": "r²SCAN", "starting_structure": "a measured one from the Crystallography Open Database"}, "values": {"host_band_gap_eV": 7.24, "stable_charges": [1, 0, -1], "further_charges_may_be_stable": true, "transition_levels": [{"charges": "+1/0", "above_valence_band_eV": 5.1, "below_conduction_band_eV": 2.14}, {"charges": "0/-1", "above_valence_band_eV": 6.14, "below_conduction_band_eV": 1.1}], "formation_energy_with_fermi_level_at_valence_band_top_eV": {"+1": -3.4, "0": 1.71, "-1": 7.85}, "formation_energy_with_fermi_level_in_mid_gap_eV": 0.22, "growth_for_these_energies": {"favours_the_defect": "most", "chemical_potentials_from_elements_at_0_K_eV": {"F": -5.08}, "in_equilibrium_with": ["solid SrF₂ from the Materials Project", "solid SrB₂O₄ (structure by analogy)", "solid SrB₆ from the Materials Project"]}, "opposite_growth": {"chemical_potentials_from_elements_at_0_K_eV": {"F": -3.28}, "in_equilibrium_with": ["O₂ gas at 1000 K and 1 bar", "solid SrF₂ from the Materials Project", "solid SrB₄O₇ from the Materials Project"], "adds_to_formation_energy_eV": 1.8}, "unpaired_electrons": {"+1": 0, "0": 1, "-1": 0}, "capture_of_a_carrier": {"charge_before": 0, "captures": "hole", "zero_phonon_line_eV": 5.1, "relaxation_energy_eV": 1.09, "mean_phonon_energy_meV": 53, "huang_rhys_factor": 20.6, "classical_barrier_to_nonradiative_capture_eV": 3.67, "emission_peak_if_radiative_eV": 4.01, "emission_width_at_300_K_eV": 0.65}}, "ground_state": {"method": "r²SCAN", "program": "our DFT code", "energy_above_hull_meV_per_atom": 0, "magnetic_order": "none"}, "notes_on_the_results": {"notes": ["Aligned by the mean electrostatic potential, HSE06's valence-band top lies 0.88 eV below r²SCAN's, and its conduction-band bottom 0.27 eV above r²SCAN's, whose gap is 6.10 eV with the supercell's settings. Unless it is said below, a deep level stays put while those edges move, so its depth changes by that edge's shift.", "At a charge of +1, its 3 nearest Sr (at first 2.43 to 2.49 Å away) move about 0.3 Å outwards, and its nearest O (at first 2.95 Å away) moves about 0.1 Å inwards. At a charge of 0, with one unpaired electron and 60% of the atoms' spin on three Sr, its 3 nearest Sr (at first 2.43 to 2.49 Å away) move about 0.1 Å outwards, and its nearest O (at first 2.95 Å away) moves by under 0.05 Å on average. At a charge of −1, its 3 nearest Sr (at first 2.43 to 2.49 Å away) move about 0.05 Å outwards, and its nearest O (at first 2.95 Å away) moves about 0.1 Å outwards. At a charge of −2, with one unpaired electron and 65% of the atoms' spin on one B and three Sr, its 3 nearest Sr (at first 2.43 to 2.49 Å away) move about 0.1 Å inwards, and its nearest O (at first 2.95 Å away) moves about 0.1 Å outwards.", "At a charge of 0 the defect can capture a hole from the valence-band top, which frees 5.10 eV. The atoms then move, by 4.6 amu^½ Å in mass-weighted distance, and give 1.09 eV to phonons, so the emission peaks at 4.01 eV. Of that relaxation, 0.50 eV is the correction for the cell's size, mostly for the ions' polarisation beyond it. The motion and its forces are only those within the cell. By the forces that set off that motion, the phonons' mean energy is 53 meV, and so the Huang–Rhys factor is 21. That makes the band 0.57 eV wide at half its height in the cold, and 0.65 eV at 300 K. The two states' parabolas cross 3.7 eV up, which is the classical barrier to capture without light. Any error in HSE06's gap passes into these energies. Stiff modes rule the phonons' mean energy, so the Huang–Rhys factor is a lower bound. The hole is taken from its band's edge, though by this method it first traps itself in this crystal, by 1.10 eV, which would lower the zero-phonon line by as much. In our tests in GaN, this method's emission peaks were 0.15 to 0.9 eV too low.", "At a charge of −2 the defect has more electrons than its kind usually holds. The extra electrons may be trapped on the host's atoms beside it, and no run shows whether they would be lower if trapped far away.", "A charge more negative than −1 would be unusual for this defect, and isn't counted. Whether a charge more negative than −1 is stable isn't known, since that turns on an energy that this method can't give.", "These numbers aren't settled, and are only for information. With the Fermi level at the valence-band top, the formation energy came out at 14.71 eV at a charge of −2 and 22.53 eV at −3. Counted from the valence-band top, the runs put the level (−1/−2) at 6.86 eV.", "F₂ and O₂ are taken as no richer than at 1000 K and 1 bar, and all else is at 0 K. With the Fermi level less than 3.40 eV above the valence-band top its energy is below zero, so it would form until it had pushed the Fermi level back.", "By this method, the last electron at a charge of −1 is bound hardly more deeply, if at all, than one that traps itself in the perfect crystal, which gains perhaps 1.57 eV with its self-interaction avoided. So it may belong or pass to the host, and that charge may not be stable. HSE06 often makes so wide a gap too narrow, by a few tenths of an eV or, in the widest, by over 2 eV, so levels may lie further from one edge or both than is given, and one just inside the true gap may be missed. The edges' error also passes into the formation energies of charged states, and of those with a shallow or localised carrier."]}, "run_times": {"this_property": ["Our DFT code, r²SCAN single point (44 atoms, 24 k-points): 37 s on 4 vCPUs (Intel Xeon 6975P-C).", "Our DFT code, HSE06 single point (44 atoms, 12 k-points): 64 s on 16 vCPUs (AMD EPYC).", "Our DFT code, r²SCAN single point with band energies (44 atoms, 36 k-points, bands at 4 k-points): 10 s on 16 vCPUs (AMD EPYC).", "Our DFT code, r²SCAN DFPT Γ-point phonons, permittivity and Born charges with their ground state (44 atoms, 24 k-points, further k-points of its own for the field's response): 3.6 min on 16 vCPUs (AMD EPYC).", "pydefect, finite-size charge corrections, 15 runs: 1 to 3 s each on 4 vCPUs, summing to 29 s.", "Its runs, timed or not, include those on the perfect crystal, and any on an element, but not those behind its hull of competing phases."]}}